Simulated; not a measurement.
{"formula": "La4CuIn12", "space_group": "Im-3m", "property": "electric field gradients and quadrupole couplings", "method": {"name": "r²SCAN", "program": "dft", "known_error": "In our tests on 74 crystals, 83 quadrupole couplings of various elements lay typically 10% from the measured ones, and within 25% four times in five, though small ones can be far off."}, "notes": ["The gradients are for atoms at rest. Vzz is the tensor's principal value of largest size. A coupling is the size of eQVzz/h, for the isotope's tabulated quadrupole moment Q (Stone, IAEA, INDC(NDS)-0833, 2021). A site's number counts its element's sites in the structure's order.", "Spin–orbit coupling is left out, which can move the gradients at and beside In. In our tests it moved some heavy elements' by next to nothing, and Bi's in Bi₂Se₃ by over half."], "caution": "Some of these results are doubtful; see the notes after them.", "structure": {"cell": {"a": 9.595}, "sites": [["La", "8c", 0.25, 0.25, 0.25], ["Cu", "2a", 0, 0, 0], ["In", "12d", 0.25, 0, 0.5], ["In", "12e", 0.283, 0, 0]], "relaxed_in": "r²SCAN", "starting_structure": "a calculated one from the Alexandria database"}, "values": {"sites": {"La": {"Vzz_1e21_V_per_m2": 5.47, "asymmetry": 0.0, "isotope": "139La", "quadrupole_coupling_size_MHz": 27.2, "highest_NQR_line_MHz": 5.84}, "Cu": {"Vzz_1e21_V_per_m2": 0.0}, "In1": {"Vzz_1e21_V_per_m2": 10.7, "asymmetry": 0.0, "Vzz_axis": "along ⟨100⟩", "isotope": "115In", "quadrupole_coupling_size_MHz": 201, "highest_NQR_line_MHz": 33.4}, "In2": {"Vzz_1e21_V_per_m2": 4.22, "asymmetry": 0.0, "Vzz_axis": "along ⟨100⟩ (towards a neighbouring Cu)", "isotope": "115In", "quadrupole_coupling_size_MHz": 78.8, "highest_NQR_line_MHz": 13.1}}}, "ground_state": {"method": "r²SCAN", "program": "dft", "energy_above_hull_meV_per_atom": 22, "magnetic_order": "none"}, "notes_on_the_results": {"notes": ["By Löwdin's projections, In1's p orbital along the axis of Vzz holds 0.56 electrons, and the two across it 0.70 each on average; In2's p orbital along the axis of Vzz holds 0.66 electrons, and the two across it 0.69 each on average. These counts move charge from anions to cations, so they compare only between sites with like neighbours, and to about 0.03 electron. In our tests an imbalance of under 0.2 electron followed the gradient poorly.", "At La, a coarser mesh of k-points may change the gradient by up to a quarter, or by 0.04 × 10²¹ V/m² where it is small."]}, "run_times": {"this_property": ["r²SCAN single point with electric field gradients (17 atoms, 8×8×8 k-mesh): 16 s on 16 vCPUs (AMD EPYC).", "r²SCAN single point with electric field gradients (17 atoms, 6×6×6 k-mesh): 26 s on 4 vCPUs (AMD EPYC).", "r²SCAN single point (17 atoms, 6×6×6 k-mesh): 41 s on 4 vCPUs (AMD EPYC).", "Together these used 8.7 vCPU-minutes."]}}